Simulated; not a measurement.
{"formula": "SrAl", "space_group": "Cmcm", "property": "electric field gradients and quadrupole couplings", "method": {"name": "r²SCAN", "program": "dft", "known_error": "In our tests on 74 crystals, 83 quadrupole couplings of various elements lay typically 10% from the measured ones, and within 25% four times in five, though small ones can be far off."}, "notes": ["The gradients are for atoms at rest. Vzz is the tensor's principal value of largest size. A coupling is the size of eQVzz/h, for the isotope's tabulated quadrupole moment Q (Stone, IAEA, INDC(NDS)-0833, 2021)."], "caution": "Some of these results are doubtful; see the notes after them.", "structure": {"cell": {"a": 4.937, "b": 12.071, "c": 4.553}, "sites": [["Sr", "4c", 0, 0.142, 0.25], ["Al", "4c", 0, 0.4436, 0.25]], "relaxed_in": "r²SCAN", "starting_structure": "a calculated one from the Alexandria database"}, "values": {"sites": {"Sr": {"Vzz_1e21_V_per_m2": 0.28, "asymmetry": 0.3, "isotope": "87Sr", "quadrupole_coupling_size_MHz": 2.03, "highest_NQR_line_MHz": 0.336}, "Al": {"Vzz_1e21_V_per_m2": -1.56, "asymmetry": 0.11, "Vzz_axis": "along c", "isotope": "27Al", "quadrupole_coupling_size_MHz": 5.52, "highest_NQR_line_MHz": 1.65}}}, "ground_state": {"method": "r²SCAN", "program": "dft", "energy_above_hull_meV_per_atom": 43, "magnetic_order": "none"}, "notes_on_the_results": {"notes": ["By Löwdin's projections, Al's p orbital along the axis of Vzz holds 0.78 electrons, and the two across it 0.84 each on average. These counts move charge from anions to cations, so they compare only between sites with like neighbours, and to about 0.03 electron. In our tests an imbalance of under 0.2 electron followed the gradient poorly.", "At Sr, a coarser mesh of k-points may change the gradient by up to a quarter, or by 0.04 × 10²¹ V/m² where it is small.", "The remaining notes are on the crystal's structure and ground state.", "Another structure of this formula, one built by analogy with a form of EuAl, in space group Pmmn, lies 28 meV per atom below the crystal."]}, "run_times": {"this_property": ["r²SCAN single point with electric field gradients, 2 runs (4 atoms): 7 s (2,880 k-points) and 32 s (7,488 k-points) on 16 vCPUs (Intel Xeon).", "r²SCAN single point (4 atoms, 1,600 k-points): 23 s on 4 vCPUs (Intel Xeon).", "Together these used 12 vCPU-minutes."]}}